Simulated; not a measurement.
{"formula": "Sc3Rh3Ge2As", "space_group": "P-62m", "property": "orbital make-up of the electronic states", "method": {"name": "r²SCAN, with Löwdin's projections of the states", "program": "our DFT code", "known_error": "In our tests on 61 crystals, our DFT code and VASP agreed within 0.05 eV on a centre and 1 point on a share nine times in ten, but another choice of orbitals often changes a share by 10 to 60% of itself, and typically moves a centre by 0.1 eV, or by 0.3 for an early metal's d and 0.7 for a metal's p."}, "notes": ["Our DFT code projects the states on free atoms' orbitals, made orthogonal by Löwdin's method, and our own script averages over energy, so counts and shares are approximate.", "A shell's centre is the mean energy of the middle 80% of its filled states, over all its element's atoms, and its marks are the means around their 10% and 90% points. Its count includes its share of the bonds, so a formally empty shell has one too.", "Energies are from the Fermi level, and states are counted down to −12 eV, or −17 for Sc 3d, Ge 4s, Ge 4p, As 4s and As 4p. A shell may have gaps between its marks, so its centre is a mean and needn't be a level. Weight in a distant band can pull a mark far out, and the centre too.", "Densities of states are of both spins, and are converged to about 5%, except beside narrow peaks and in dips. Those at the Fermi level are averaged over about 0.1 eV, so beside a steep edge they take in its tail.", "The rest of the states lies in shells that aren't named, such as most elements' outer s, or in no orbital, as between the atoms. Most metals' empty p shells aren't projected on, so their neighbours' counts and shares take in part of that weight.", "The d shell of Sc is wide enough to take in part of the neighbours' states, so its weight in the filled states and at the Fermi level can be too high."], "structure": {"cell": {"a": 6.618, "c": 3.897}, "sites": [["Sc", "3f", 0.4198, 0, 0], ["Rh", "3g", 0.7558, 0, 0.5], ["Ge", "2d", "1/3", "2/3", 0.5], ["As", "1a", 0, 0, 0]], "relaxed_in": "r²SCAN", "starting_structure": "a calculated one from the Open Quantum Materials Database"}, "values": {"filled_shells": {"Sc 3d": {"electrons_per_atom": 1.8, "centre_eV": -2.3, "lower_mark_eV": -6.5, "upper_mark_eV": -0.5}, "Rh 4d": {"electrons_per_atom": 8.3, "centre_eV": -2.88, "lower_mark_eV": -5.0, "upper_mark_eV": -1.2}, "Ge 4s": {"electrons_per_atom": 1.4, "centre_eV": -9.3, "lower_mark_eV": -10.0, "upper_mark_eV": -6.3}, "Ge 4p": {"electrons_per_atom": 3.2, "centre_eV": -3.04, "lower_mark_eV": -5.0, "upper_mark_eV": -0.9}, "As 4s": {"electrons_per_atom": 1.5, "centre_eV": -12.54, "lower_mark_eV": -12.9, "upper_mark_eV": -7.2}, "As 4p": {"electrons_per_atom": 3.6, "centre_eV": -4.81, "lower_mark_eV": -6.3, "upper_mark_eV": -1.2}}, "states_at_the_fermi_level_per_eV_per_atom": 0.39, "mean_states_per_eV_per_atom_in_ranges_from_the_fermi_level": {"−1.5 to 0 eV": 0.59, "−0.3 to 0 eV": 0.32, "0 to 0.3 eV": 0.53, "0 to 1.5 eV": 0.51}, "shares_at_the_fermi_level_percent": {"Rh 4d": 43, "Sc 3d": 35, "As 4p": 9, "Ge 4p": 6, "Ge 4s": 2, "the rest": 5}, "states_at_the_fermi_level_per_eV_per_atom_of_its_element": {"Sc 3d": 0.41, "Rh 4d": 0.5, "Ge 4s": 0.029, "Ge 4p": 0.1, "As 4s": 0.016, "As 4p": 0.32}}, "ground_state": {"method": "r²SCAN", "program": "our DFT code", "energy_above_hull_meV_per_atom": 64, "magnetic_order": "none"}, "notes_on_the_results": {"notes": ["Within 1.5 eV of the Fermi level the density of states, per eV and atom and averaged over about 0.1 eV, is highest (0.98) at −1.25 eV. It stays above half of that from −1.78 to −0.58 eV, which reaches beyond those 1.5 eV. Within 1.5 eV of the Fermi level it is lowest (0.23) at +1.10 eV."]}, "run_times": {"this_property": ["Our DFT code, r²SCAN single point with density of states (9 atoms, 324 k-points, 2,448-point k-mesh for the density of states): 22 s on 16 vCPUs (AMD EPYC)."]}}